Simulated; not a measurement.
{"series": "S in place of Se at the dislocations of ZnSe", "what_changes": "the dislocation", "about": "These values are gathered from the members' own records, and the series may have further members that aren't given here. A pair of members is compared in the methods that have both. The methods disagree on it if two put it in opposite orders, each by more than any stated margin, and it's otherwise too close to tell if one is within that margin. Signs are counted likewise. A percentage is null where the mean size is within the margin. Agreement between methods doesn't show that they're right.", "quantities": [{"quantity": "the binding energy at the best place found, with the Fermi level at mid-gap unless a note says otherwise, in eV (positive for attraction)", "methods_and_checks": ["Plane-wave PAW DFT, on periodic arrays of dislocations 1 to 4 nm apart. r²SCAN relaxed the structures, and the other methods are single points. This kind of calculation missed its small check against measurements. In Si, r²SCAN binds neutral O 44% and neutral B 90% more strongly than measured, and neutral Au 53% more weakly, though measurements average over sites. A weaker check of sites, mostly against images of nitride alloys, passed with 9 of 10: in eight cases in GaN, AlN and diamond (four from one experiment) r²SCAN puts the solute on the observed side of the core, as its size alone would, and in GaN it picks the dislocation that gathers more Al, but not the one that gathers more Mg. Binding energies in other hosts, and the charge levels, are unchecked."], "members": [{"member": "30° Shockley partial (Se core)", "r²SCAN": 0.07, "HSE06": 0.06, "dielectric-dependent r²SCAN hybrid": 0.08}, {"member": "30° Shockley partial (Zn core)", "r²SCAN": 0.07, "HSE06": 0.07, "dielectric-dependent r²SCAN hybrid": 0.07}, {"member": "perfect screw dislocation (glide set)", "r²SCAN": 0.05, "HSE06": 0.04, "dielectric-dependent r²SCAN hybrid": 0.06}], "agreement": {"margin": 0.03, "all methods": {"on_each_member's_sign": {"agree": 3, "disagree": 0}, "on_each_pair's_order": {"agree": 0, "disagree": 0, "too_close_to_tell": 3}}, "HSE06 against r²SCAN": {"on_each_member's_sign": {"agree": 3, "disagree": 0}, "on_each_pair's_order": {"agree": 0, "disagree": 0, "too_close_to_tell": 3}, "mean_difference": -0.00667, "mean_absolute_difference_as_percent_of_the_mean_size": 10.5, "mean_absolute_difference_in_changes_between_members_as_percent_of_their_mean_size": null}, "dielectric-dependent r²SCAN hybrid against r²SCAN": {"on_each_member's_sign": {"agree": 3, "disagree": 0}, "on_each_pair's_order": {"agree": 0, "disagree": 0, "too_close_to_tell": 3}, "mean_difference": 0.00667, "mean_absolute_difference_as_percent_of_the_mean_size": 10.5, "mean_absolute_difference_in_changes_between_members_as_percent_of_their_mean_size": null}}}]}